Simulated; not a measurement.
{"formula": "Sr2MgSn6", "space_group": "P-3m1", "property": "orbital make-up of the electronic states", "method": {"name": "r²SCAN, with Löwdin's projections of the states", "program": "our DFT code", "known_error": "In our tests on 61 crystals, our DFT code and VASP agreed within 0.05 eV on a centre and 1 point on a share nine times in ten, but another choice of orbitals often changes a share by 10 to 60% of itself, and typically moves a centre by 0.1 eV, or by 0.3 for an early metal's d and 0.7 for a metal's p."}, "notes": ["Our DFT code projects the states on free atoms' orbitals, made orthogonal by Löwdin's method, and our own script averages over energy, so counts and shares are approximate.", "A shell's centre is the mean energy of the middle 80% of its filled states, over all its element's atoms, and its marks are the means around their 10% and 90% points. Its count includes its share of the bonds, so a formally empty shell has one too.", "Energies are from the Fermi level, and states are counted down to −17 eV. A shell may have gaps between its marks, so its centre is a mean and needn't be a level. Weight in a distant band can pull a mark far out, and the centre too.", "Densities of states are of both spins, and are converged to about 5%, except beside narrow peaks and in dips. Those at the Fermi level are averaged over about 0.1 eV, so beside a steep edge they take in its tail.", "The rest of the states lies in shells that aren't named, such as most elements' outer s, or in no orbital, as between the atoms. Most metals' empty p shells aren't projected on, so their neighbours' counts and shares take in part of that weight.", "The empty d shell of Sr is projected on for the shares, and not for the counts.", "The d shell of Sr is wide enough to take in part of the neighbours' states, so its weight at the Fermi level can be too high.", "These states are calculated without spin–orbit coupling, which would split Sn 5p.", "The remaining notes are on the crystal's structure and ground state.", "r²SCAN puts grey tin, the reference for Sn, about 0.1 eV per atom too far below white tin, the metal (against the real difference in Mehl et al., arXiv:2010.07168). So a metal's formation energy can be about 0.1 eV too high for each Sn atom, as our fit to measured intermetallics also finds, with a wide scatter. That changes its energy above the hull only where elemental Sn is a competing phase."], "structure": {"cell": {"a": 6.968, "c": 6.199}, "sites": [["Sr", "2d", "1/3", "2/3", 0.1636], ["Mg", "1a", 0, 0, 0], ["Sn", "6i", 0.1828, 0.8172, 0.6675]], "relaxed_in": "r²SCAN", "starting_structure": "a calculated one from the Alexandria database"}, "values": {"filled_shells": {"Sn 5s": {"electrons_per_atom": 1.6, "centre_eV": -7.21, "lower_mark_eV": -9.9, "upper_mark_eV": -2.7}, "Sn 5p": {"electrons_per_atom": 3.0, "centre_eV": -2.82, "lower_mark_eV": -7.2, "upper_mark_eV": -0.7}}, "states_at_the_fermi_level_per_eV_per_atom": 0.41, "mean_states_per_eV_per_atom_in_ranges_from_the_fermi_level": {"−1.5 to 0 eV": 0.38, "−0.3 to 0 eV": 0.39, "0 to 0.3 eV": 0.47, "0 to 1.5 eV": 0.49}, "shares_at_the_fermi_level_percent": {"Sn 5p": 66, "Sr 4d": 14, "Sn 5s": 11, "the rest": 9}, "states_at_the_fermi_level_per_eV_per_atom_of_its_element": {"Sr 4d": 0.26, "Sn 5s": 0.065, "Sn 5p": 0.41}}, "ground_state": {"method": "r²SCAN", "program": "our DFT code", "energy_above_hull_meV_per_atom": 54, "magnetic_order": "none"}, "notes_on_the_results": {"notes": ["Within 1.5 eV of the Fermi level the density of states, per eV and atom and averaged over about 0.1 eV, is highest (0.66) at +1.45 eV. Within 1.5 eV of the Fermi level it is lowest (0.35) at −0.70 eV."]}, "run_times": {"this_property": ["Our DFT code, r²SCAN single point with density of states, 2 runs (9 atoms, 6×6×6 k-mesh, 11×11×11 k-mesh for the density of states): 20 to 21 s each on 16 vCPUs (AMD EPYC).", "Of these, the runs added for the analysis of the shells (methods run: r²SCAN) used 5.3 vCPU-minutes.", "Of these, the runs added for the analysis of the Fermi level (methods run: r²SCAN) used 5.6 vCPU-minutes.", "A calculation may also rest on runs that weren't added for it."]}}